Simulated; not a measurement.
{"formula": "VO(PO4)", "space_group": "P4/n", "property": "spin–orbit splittings at the band edges", "method": {"name": "r²SCAN with spin–orbit coupling", "program": "dft", "known_error": "In our tests on 11 semiconductors with no atom heavier than tellurium, r²SCAN's split-off energies were typically 5% under the measured ones (in Carrier and Wei, arXiv:cond-mat/0403409), while its gaps are usually too narrow, and its spin splittings have had only one test against measurement (Sakano et al., arXiv:1205.3005)."}, "notes": ["The bands, and so the gap, were made self-consistent with spin–orbit coupling, with no atom moved.", "The crystal has an inversion, which with time reversal keeps every level twofold, so no band's spins are split.", "Coordinates of k are in the reciprocal axes of the conventional cell.", "The remaining notes are on the crystal's structure and ground state.", "In our tests on thirteen oxides of pentavalent V, the gap in r²SCAN was from 13% narrower than the measured one to 30% wider, and more often wider."], "structure": {"origin_choice": 2, "cell": {"a": 6.006, "c": 4.243}, "sites": [["V", "2c", 0.25, 0.25, 0.2957], ["P", "2a", 0.25, 0.75, 0], ["O", "2c", 0.25, 0.25, 0.667], ["O", "8g", 0.05, 0.6961, 0.7903]], "relaxed_in": "r²SCAN+rVV10", "starting_structure": "a calculated one from the Materials Project"}, "values": {"r²SCAN_gap_without_the_coupling_eV": 2.34, "r²SCAN_gap_with_the_coupling_eV": 2.34, "valence_top_at": "near k = (0.08, 0.42, 0.5)", "conduction_bottom_at": "Z", "valence_spin_splitting_meV": 0, "valence_spin_splitting_coefficient_α_eV_Å": 0, "conduction_spin_splitting_meV": 0, "conduction_spin_splitting_coefficient_α_eV_Å": 0}, "ground_state": {"method": "r²SCAN+rVV10", "program": "dft", "energy_above_hull_meV_per_atom": 0, "magnetic_order": "none"}, "notes_on_the_results": {"notes": ["Without the coupling, neither edge is a threefold level that lies clear of the other bands, so no split-off energy is given."]}, "run_times": {"this_property": ["r²SCAN single point, 2 runs (14 atoms): 7 s (54 k-points) and 11 s (216 k-points) on 4 vCPUs (AMD EPYC).", "r²SCAN single point with band energies, 3 runs (14 atoms, 54 k-points): from 5 s (bands at 18 k-points) to 10 s (bands at 68 k-points) on 4 vCPUs (Intel Xeon), summing to 24 s.", "r²SCAN+SOC single point with band energies (14 atoms, 54 k-points, with a search for the band edges over many further k-points): 8 s on 16 vCPUs (AMD EPYC).", "Together these used 4.9 vCPU-minutes."]}}